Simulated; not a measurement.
{"formula": "Na3LaSc2Se6", "space_group": "C2/m", "property": "spin–orbit splittings at the band edges", "method": {"name": "r²SCAN with spin–orbit coupling", "program": "dft", "known_error": "In our tests on 11 semiconductors with no atom heavier than tellurium, r²SCAN's split-off energies were typically 5% under the measured ones (in Carrier and Wei, arXiv:cond-mat/0403409), while its gaps are usually too narrow, and its spin splittings have had only one test against measurement (Sakano et al., arXiv:1205.3005)."}, "notes": ["The bands, and so the gap, were made self-consistent with spin–orbit coupling, with no atom moved.", "The crystal has an inversion, which with time reversal keeps every level twofold, so no band's spins are split.", "Coordinates of k are in the reciprocal axes of the conventional cell.", "The remaining notes are on the crystal's structure and ground state.", "The gap in r²SCAN+rVV10 is typically 20 to 30% too narrow, by our tests."], "values": {"r²SCAN_gap_without_the_coupling_eV": 1.95, "r²SCAN_gap_with_the_coupling_eV": 1.83, "valence_top_at": "Γ", "conduction_bottom_at": "zone-boundary point k = (0, 1, 0)", "valence_split_off_energy_eV": 0.39, "valence_spin_splitting_meV": 0, "valence_spin_splitting_coefficient_α_eV_Å": 0, "conduction_spin_splitting_meV": 0, "conduction_spin_splitting_coefficient_α_eV_Å": 0}, "structure": {"cell": {"a": 7.034, "b": 12.199, "c": 7.246, "beta": 109.11}, "sites": [["Na", "2a", 0, 0, 0], ["Na", "4g", 0, 0.3382, 0], ["La", "2d", 0, 0.5, 0.5], ["Sc", "4h", 0, 0.1677, 0.5], ["Se", "4i", 0.2188, 0, 0.7277], ["Se", "8j", 0.2448, 0.1788, 0.2729]], "relaxed_in": "r²SCAN+rVV10", "starting_structure": "a calculated one from the Alexandria database"}, "ground_state": {"method": "r²SCAN+rVV10", "program": "dft", "energy_above_hull_meV_per_atom": 24, "magnetic_order": "none"}, "notes_on_the_results": {"notes": ["Without the coupling, the valence edge at Γ has three levels within 194 meV. With it, the second pair of levels there lies 115 meV lower than the first, and the third 483 meV lower. That fits one threefold level which the crystal field has split, with a split-off energy of 393 meV, though the levels' orbitals weren't examined.", "Without the coupling, the conduction edge isn't a threefold level that lies clear of the other bands, so it gets no split-off energy."]}, "run_times": {"this_property": ["r²SCAN single point, 2 runs (12 atoms): 23 s (36 k-points) and 28 s (135 k-points) on 4 vCPUs (Intel Xeon).", "r²SCAN single point with band energies (12 atoms, 36 k-points, bands at 79 k-points): 13 s on 16 vCPUs (Intel Xeon).", "r²SCAN single point with band energies, 4 runs (12 atoms, 36 k-points): from 17 s (bands at 18 k-points) to 25 s (bands at 8 k-points) on 4 vCPUs (Intel Xeon), summing to 76 s.", "r²SCAN+SOC single point with band energies (12 atoms, 36 k-points, with a search for the band edges over many further k-points): 26 s on 16 vCPUs (Intel Xeon).", "Together these used 19 vCPU-minutes."]}}